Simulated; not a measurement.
{"formula": "Y2MoO5", "space_group": "Pnma", "property": "a calculation that gave no result", "of": {"calculation": "magnetocrystalline anisotropy", "settings": {"functional": "r2SCAN", "self-consistent": false}}, "method": {"name": "magnetocrystalline anisotropy, for the crystal as relaxed in r²SCAN+U (U = 2.7 eV on Mo)", "program": "dft"}, "notes": ["The remaining notes are on the crystal's structure and ground state.", "The gap in r²SCAN+U may be too narrow, but a U on Mo or W can also open a gap in a crystal that is really a metal.", "r²SCAN+U can choose the wrong magnetic order, or give one to a crystal that really has none."], "caution": "The crystal's structure or ground state is in some doubt; see the notes after the results.", "structure": {"cell": {"a": 9.566, "b": 6.512, "c": 5.84}, "sites": [["Y", "8d", 0.1735, 0.001, 0.0286], ["Mo", "4c", 0.4994, 0.25, 0.9444], ["O", "4c", 0.0037, 0.25, 0.9309], ["O", "4c", 0.1832, 0.25, 0.3392], ["O", "4c", 0.2918, 0.25, 0.8188], ["O", "8d", 0.0901, 0.5306, 0.6562]], "relaxed_in": "r²SCAN+U (U = 2.7 eV on Mo)", "starting_structure": "a calculated one from the Alexandria database"}, "ground_state": {"method": "r²SCAN+U", "program": "dft", "energy_above_hull_meV_per_atom": 33, "magnetic_order": "ferromagnetic", "kind_of_order_is_decided_in_this_method": false}, "notes_on_the_results": {"notes": ["The anisotropy is not settled, since the spins' response to spin–orbit coupling could not be solved in second variation. Self-consistent runs, which don't need that response, weren't made.", "The remaining notes are on the crystal's structure and ground state.", "The magnetic order is undecided, since the lowest states are too close to rank with confidence.", "The gap depends on the order: in r²SCAN+U and on the same k-points, another state, with opposed spins and no net moment, has a gap that is 0.46 eV wider.", "A U works against bonds between atoms of Mo or W, and favours moments in their place: in our tests with r²SCAN, it removed the pairs of MoO₂'s measured structure, and took the real La₂Mo₂O₇ from 9 to 67 meV per atom above the hull. Here such atoms have moments and lie near enough to bond, so those moments, the structure and any gap may be false, and the crystal may seem more stable than it is."]}, "run_times": {"this_calculation": ["r²SCAN single point with force-theorem magnetic anisotropy, stopped by an error (32 atoms, 24 k-points, spin-polarised): 42 s on 16 vCPUs (AMD EPYC).", "r²SCAN single point (32 atoms, 24 k-points, spin-polarised): 50 s on 4 vCPUs (AMD EPYC).", "r²SCAN single point (32 atoms, 54 k-points, spin-polarised): 28 s on 16 vCPUs (AMD EPYC).", "pymatgen, Ewald sums of magnetic dipoles: 1 s on 4 vCPUs (Intel Xeon).", "Together these used 22 vCPU-minutes."]}}